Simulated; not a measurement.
{"formula": "Fe(OH)Br", "space_group": "C2/m", "property": "magnetic ordering temperature, exchange couplings and magnons", "method": {"name": "r²SCAN+U+rVV10 (U = 2.5 eV on Fe) fit to collinear orders' energies, with a classical Monte Carlo", "program": "The DFT code and UppASD 6.0.2", "known_error": "On oxides and fluorides with a U it was mostly too low, and came within a quarter of the measured ordering temperature for 7 of 9 in our first test but only 1 of 11 in a second, where it gave 0.1 to 2 times the measured one, and it was far too high for a ferromagnetic iodide."}, "notes": ["These values belong to the calculated collinear order, which may well not be the real one, and another order would have others.", "The couplings are from the energies of collinear orders, with the relaxed crystal held. 28 runs were made, in cells of up to 32 atoms. The k-meshes have 24 to 80 points.", "The model leaves out anisotropy, which can hold a collinear order against a small gain.", "The Curie–Weiss temperature is much rougher than an ordering temperature, and can have the wrong sign where couplings compete.", "A coupling's neighbours are the number of such pairs that an atom of its first site has, on average.", "With the same couplings, quantum spins S would have mean-field and Curie–Weiss temperatures (S + 1)/S times as large as these classical ones.", "With a U the couplings and magnons may still be too strong. Classical spins order too low, which can hide that in the temperature.", "The remaining notes are on the crystal's structure and ground state.", "In our tests on oxides, the gap in r²SCAN with a U missed measured ones by 0.5 eV on average, and was about as often too wide as too narrow.", "r²SCAN+U+rVV10 can choose the wrong magnetic order, or give one to a crystal that really has none."], "caution": "Some of these results are doubtful; see the notes after them.", "structure": {"cell": {"a": 11.76, "b": 3.548, "c": 5.993, "beta": 109.72}, "sites": [["Fe", "4i", 0.238, 0, 0.2733], ["O", "4i", 0.3325, 0, 0.6489], ["H", "4i", 0.4199, 0, 0.6996], ["Br", "4i", 0.1069, 0, 0.8192]], "relaxed_in": "r²SCAN+U+rVV10 (U = 2.5 eV on Fe)", "starting_structure": "a calculated one, made by putting other elements into a structure from the Materials Project or the Crystallography Open Database and relaxing it with the learned potential PET-OMat"}, "values": {"neel_temperature_K": null, "mean_field_temperature_K": null, "curie_weiss_temperature_K": -11, "model_keeps_the_order": false, "magnon_bandwidth_meV": null, "mean_spins_with_what_they_induce_μB": {"Fe": 4.0}, "chief_couplings": [{"pair": "Fe–Fe", "distance_Å": 3.18, "neighbours": 2, "spins": "half opposed", "J_meV": 2.2}, {"pair": "Fe–Fe", "distance_Å": 3.55, "neighbours": 2, "spins": "opposed", "J_meV": -3.12}, {"pair": "Fe–Fe", "distance_Å": 3.82, "neighbours": 2, "spins": "half opposed", "J_meV": 0.65}, {"pair": "Fe–Fe", "distance_Å": 6.14, "neighbours": 4, "spins": "half opposed", "J_meV": -0.11}, {"pair": "Fe–Fe", "distance_Å": 6.5, "neighbours": 2, "spins": "parallel", "J_meV": -0.19}, {"pair": "Fe–Fe", "distance_Å": 6.96, "neighbours": 4, "spins": "opposed", "J_meV": -0.11}, {"pair": "Fe–Fe", "distance_Å": 7.0, "neighbours": 1, "spins": "opposed", "J_meV": -0.49}, {"pair": "Fe–Fe", "distance_Å": 7.1, "neighbours": 2, "spins": "parallel", "J_meV": -0.23}]}, "ground_state": {"method": "r²SCAN+U+rVV10", "program": "dft", "energy_above_hull_meV_per_atom": 0, "magnetic_order": "antiferromagnetic"}, "notes_on_the_results": {"notes": ["They are fitted to E = −Σ J e·e over pairs of unit vectors, so a positive J favours parallel spins. There are 15 couplings, out to 7.1 Å, which take in those of longer bonds. Of the couplings, 7 are too small to tell from none, and taken as none. The fit misses the energies by 0.10 meV per spin, where those energies span 9.9 meV per spin. So large a misfit could hide weak couplings that matter, so the results are rough.", "All of one atom's couplings add up to: Fe +6.36 meV. In such a sum each counts as positive where it favours this order. In the model, parallel spins lie 4.6 meV per spin above this order, with the structure held.", "Cooled in UppASD, the model ends in a spiral or canted state, 0.50 meV per spin below this order. That gain is 13.7% of the cooled state's energy. In that state the Fe–Fe pairs at 3.18 Å that are opposed in this order have a mean cosine of +0.30, and the Fe–Fe pairs at 3.18 Å that are parallel in this order have a mean cosine of +0.32.", "In a classical Monte Carlo (UppASD) the cooled state orders at 10 K, against 28 K in mean field. Since that state isn't the collinear order that was calculated, neither of its temperatures is given as a value.", "The remaining notes are on the crystal's structure and ground state.", "The lowest calculated mixture of competing phases rests on the fitted energy of Fe, with which that metal's compounds are usually off by 0.1 eV for each of its atoms, and seldom by over 0.3. Alloys and other metal-rich compounds of Fe are left out in r²SCAN+U+rVV10, and one of them might lower the mixture."]}, "run_times": {"this_property": ["r²SCAN+U+rVV10 single point, 23 runs (spin-polarised): from 5 s (16 atoms, 48 k-points) to 25 s (32 atoms, 24 k-points) on 16 vCPUs, summing to 4.3 min.", "r²SCAN+U+rVV10 single point, 5 runs (spin-polarised): from 8 s (8 atoms, 80 k-points) to 26 s (16 atoms, 40 k-points) on 4 vCPUs, summing to 66 s.", "UppASD, classical Heisenberg Monte Carlo temperature scan with the model's ground state (4 spins and 38 couplings per cell, supercells of some thousands of spins): 16 s on 16 vCPUs (Intel Xeon).", "Together these used 77 vCPU-minutes."]}}